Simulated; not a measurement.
{"formula": "FrV(SO4)2", "space_group": "P-3", "property": "magnetocrystalline anisotropy and orbital moments", "method": {"name": "r²SCAN with spin–orbit coupling, in the projected form, by second variation", "program": "dft", "known_error": "Our tests hardly cover such a crystal, and so don't give its error. r²SCAN has no unique form for spins that can tilt. On 60 random magnets with small cells, in the DFT code but with older PAW data and coarser k-meshes, the spin–orbit part in its multicollinear form, which we trust less, differed from the projected form's by a median of 21%, and had the other sign for 6. In the projected form, second variation came within 10% of self-consistent runs for 56 of the 58 of those that had both."}, "notes": ["These values belong to the calculated collinear order, which may well not be the real one, and another order would have others.", "With so heavy an element, second variation can be a third off a self-consistent result.", "The anisotropy is for 0 K, and includes the dipolar energy. We haven't tested the orbital moments against measurements.", "The remaining notes are on the crystal's structure and ground state.", "Nearly all the compounds of Fr from which the hull is built are copies of like elements' compounds, so a missing competing phase is likelier than usual.", "In our tests on oxides, the gap in r²SCAN with a U missed measured ones by 0.5 eV on average, and was about as often too wide as too narrow.", "r²SCAN+U can choose the wrong magnetic order, or give one to a crystal that really has none."], "caution": "Some of these results are doubtful; see the notes after them.", "values": {"anisotropy_constant_MJ_per_m3": -0.093, "anisotropy_energy_meV_per_magnetic_atom": -0.11, "easy_plane_at_right_angles_to": "c", "direction_is_clear_of_the_known_error": null, "spin_magnetisation_T": 0.12, "orbital_moments_μB": {"spins along c": {"V": -0.027}, "spins along a": {"V": -0.035}}}, "structure": {"cell": {"a": 4.91, "c": 9.076}, "sites": [["Fr", "1a", 0, 0, 0], ["V", "1b", 0, 0, 0.5], ["S", "2d", "1/3", "2/3", 0.3156], ["O", "2d", "1/3", "2/3", 0.1554], ["O", "6g", 0.0726, 0.3618, 0.3704]], "relaxed_in": "r²SCAN+U (U = 1 eV on V)", "starting_structure": "a guess, made by putting other elements into another crystal's structure, with its cell estimated from like compounds, by learned potentials and a fit to DFT's volumes"}, "ground_state": {"method": "r²SCAN+U", "program": "dft", "energy_above_hull_meV_per_atom": 0, "magnetic_order": "ferromagnetic", "kind_of_order_is_decided_in_this_method": false}, "notes_on_the_results": {"notes": ["These values may be far off, even in sign, since it is an insulator whose V has 2 of one spin's d orbitals, and none of the other's, over 80% full.", "Spin–orbit coupling is added to the collinear state by second variation. In r²SCAN the spin moments within atomic spheres are V 1.57 μB. This calculation leaves out the U, so its moments and gap differ from the ground state's. Without spin–orbit coupling, and on a rough k-mesh, the gap is about 1.0 eV.", "The spins come out lying in the plane at right angles to c. Along c they cost 0.111 meV per magnetic atom more, so K = −0.093 MJ/m³. In our tests on insulators semilocal functionals have missed by as much as this K, so which direction is easiest is in some doubt.", "In meV per magnetic atom, the energy along a less that along c is made of −0.102 from spin–orbit coupling in second variation and −0.008 from the dipolar fields between the atoms (without a sample's shape). Half the change in each element's spin–orbit energy is Fr +0.000, V −0.099, S +0.001, O −0.004. That splits what two elements cause together equally between them, and would add up to the first part if second order were exact.", "Orbital moments are means over a site's atoms, projected on orthogonalised (Löwdin) atomic orbitals, in second variation, and positive where parallel to the atom's spin.", "The anisotropy field 2|K|/M would be 1.91 T, but no field, magnetic hardness or energy product is given as a value where μ₀M is under 0.2 T.", "The dipolar part is summed over the spin density of the run without spin–orbit coupling. It leaves out each atom's field on itself, taking an atom to be all the points that lie nearest to it. With touching spheres as the atoms, it would be −0.012 meV per magnetic atom, in place of −0.008.", "In its projected form, r²SCAN sees the spin density only along the direction that is being tested, so a tilt of the spins away from that direction has no exchange field.", "The finest k-mesh has 600 points, with a smearing of 0.05 eV. The directions are compared by their free energies at that smearing. The PAW data and the cutoff, of 594 eV, are the defaults of the DFT code.", "The remaining notes are on the crystal's structure and ground state.", "The magnetic order is undecided, since the lowest states are too close to rank with confidence."]}, "run_times": {"this_property": ["r²SCAN single point, 2 runs (12 atoms, 75 k-points, spin-polarised): 8 s each on 4 vCPUs (Intel Xeon).", "NumPy and SciPy, dipolar sum over the spin density: 6 s on 4 vCPUs (Intel Xeon).", "r²SCAN single point with force-theorem magnetic anisotropy, continued from the converged state (12 atoms, 75 k-points, 600-point k-mesh for the non-self-consistent bands, spin-polarised): 70 s on 4 vCPUs (Intel Xeon).", "Together these used 6.1 vCPU-minutes."]}}